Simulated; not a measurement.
{"formula": "AcIn(PO4)2", "space_group": "P-3", "property": "refractive index and optical absorption", "method": {"name": "r²SCAN by independent particles, moved to HSE06's gap, without excitons, local fields, phonons or spin–orbit coupling", "program": "dft", "known_error": "In our tests on 54 crystals with direct gaps over 1.2 eV, it missed the refractive index measured below the gap by 3% on average, while Abbe numbers were about a quarter too high, and absorption near the edge was often only half the measured."}, "notes": ["The onsets share the error of HSE06's gap. In our tests on 19 crystals other than halides to which it gave over 6 eV, HSE06 missed the measured gap, mostly an edge of absorption, by 0.65 eV on average, and was usually too narrow.", "Coordinates of k are in the reciprocal axes of the conventional cell.", "The remaining notes are on the crystal's structure and ground state.", "The gap in r²SCAN is typically 20 to 30% too narrow, by our tests."], "values": {"refractive_index_at_long_wavelengths": 1.72, "electronic_permittivity": 2.94, "refractive_index_at_589_nm": 1.73, "refractive_index_at_589_nm_by_polarisation": {"across c": 1.72, "along c": 1.75}, "birefringence_at_long_wavelengths": 0.033, "birefringence_at_589_nm": 0.035, "abbe_number": 68, "onset_of_direct_absorption_at_1_per_μm_eV": 6.78, "onset_above_band_gap_eV": 0.5, "onset_of_direct_absorption_at_10_per_μm_eV": 7.69, "direct_absorption_at_589_nm_per_μm": 0, "efficiency_of_an_ideal_solar_cell_0.5_μm_thick_by_direct_absorption_percent": 0.0}, "structure": {"cell": {"a": 5.003, "c": 7.397}, "sites": [["In", "1a", 0, 0, 0], ["Ac", "1b", 0, 0, 0.5], ["P", "2d", "1/3", "2/3", 0.2558], ["O", "2d", "1/3", "2/3", 0.4636], ["O", "6g", 0.0784, 0.3466, 0.1938]], "relaxed_in": "r²SCAN", "starting_structure": "a calculated one from the Alexandria database"}, "ground_state": {"method": "r²SCAN", "program": "dft", "energy_above_hull_meV_per_atom": 30, "magnetic_order": "none"}, "notes_on_the_results": {"notes": ["Every transition is moved up by 1.12 eV, which makes the least direct gap 6.57 eV, as in HSE06. The band gap in HSE06 is 6.28 eV, and without phonons nothing is absorbed between the two.", "The transition across r²SCAN's least direct gap, at a point near k = (0.01, 0, 0.07), is weak: its Kane energy 2|p|²/m is 0.67 eV, as a mean over polarisations (1.0 across c and 0.00 along c). That is summed over the 2 transitions within about 0.03 eV of the lowest. The first transition at that point whose mean Kane energy is 1 eV or more lies 1.05 eV higher.", "Some polarisation reaches 1 per μm at 6.62 eV, and at 7.08 eV all of them do, a spread of 0.47 eV. By axis, it is first reached at 6.62 eV across c and 7.08 eV along c.", "Up to 14 eV, the mean ε₂, smoothed by 0.1 eV, has peaks of 1.6 at 8.0 eV, 2.9 at 9.5 eV and 3.5 at 10.8 eV."]}, "run_times": {"this_property": ["HSE06 single point with band energies (12 atoms, 36 k-points, bands at 3 k-points): 32 s on 16 vCPUs (Intel Xeon).", "r²SCAN single point with independent-particle optics, 2 runs (12 atoms, 150 k-points): 28 s (1 k-point for the optics, 35 empty bands) and 22 min (48 empty bands, k·p interpolation between the k-points) on 4 vCPUs (Intel Xeon).", "Together these used 98 vCPU-minutes."]}}